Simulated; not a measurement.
{"formula": "Zr2MoO6", "space_group": "P-1", "property": "lattice thermal conductivity", "of": {"temperature_K": 600}, "method": {"name": "the phonons' Boltzmann equation with three-phonon, four-phonon and isotope scattering but none by spins, and wave-like tunnelling between branches, on forces from r²SCAN+U", "program": "The DFT code, phono3py 4.13 and FourPhonon 1.3, with our own scripts for the force constants", "known_error": "In our test of r²SCAN near 300 K on 44 crystals that are bonded in three dimensions, it lay typically 13% above single crystals' measured values and 50% above polycrystals', and one in ten was off by a factor of 2. None of those was a metal or a magnet, or held hydrogen."}, "notes": ["Those differ slightly, which adds to the error of any difference between the runs, and can by itself fail a check.", "The crystal is taken as perfectly ordered, and any mixing of its elements on one kind of site, as in a solid solution, would usually lower the conductivity, and greatly if their masses differ widely.", "The conductivity is a mean over directions, for the perfect lattice as it is at 0 K, whether or not that survives to this temperature.", "The force constants were fitted to the forces in 158 randomly displaced supercells, with Born charges found by perturbation theory with PBEsol+U, on the crystal as relaxed in that, with a U of 4.38 eV on Mo.", "The forces are those of the ferromagnetic state that was calculated, at 0 K. Heat that the spins carry is left out, and so is their scattering of phonons. That scattering would lower the lattice's part, above all where the spins are disordered. In our test at 300 K, MnF₂, MnO and MnTe, and NiO and Fe₂O₃ with a U, came out at 0.7 to 1.4 times their measured conductivities, but Cr₂O₃ at 3.4 times.", "The strongest bonds set the cubic forces' share, which says little of a loosely held atom.", "The carriers' medians are weighted by the heat that each mode carries, and that of the free path needn't be the product of the other two. These medians follow whichever modes still carry the heat, so more scattering can raise them.", "Branches are counted from the lowest at each wavevector.", "The phonons' mesh has 1,155 wavevectors, and a listed mode's share of the heat is that of all its equivalent wavevectors together. The modes nearest Γ also stand for the longer waves that the mesh misses, so their shares, and those of the lowest frequencies, depend on the mesh.", "Tunnelling between branches is in the conductivity, and is left out of the shares of the heat and of the medians.", "The grains' walls are taken to scatter every phonon. The values by axis within one grain have the bulk crystal's tunnelling.", "An element's sites are numbered in the order in which the structure lists them.", "The heat capacity and the diffusivity too are the vibrations' alone.", "Wavevectors q are in the reciprocal axes of the conventional cell.", "The remaining notes are on the crystal's structure and ground state.", "The gap in r²SCAN+U may be too narrow, but a U on Mo or W can also open a gap in a crystal that is really a metal.", "r²SCAN+U can choose the wrong magnetic order, or give one to a crystal that really has none."], "caution": "The crystal's structure or ground state is in some doubt; see the notes after the results.", "structure": {"cell": {"a": 3.333, "b": 4.072, "c": 7.944, "alpha": 75.59, "beta": 78.69, "gamma": 89.79}, "sites": [["Zr", "2i", 0.3229, 0.3294, 0.3435], ["Mo", "1a", 0, 0, 0], ["O", "2i", 0.1163, 0.7931, 0.791], ["O", "2i", 0.2657, 0.7552, 0.4648], ["O", "2i", 0.4239, 0.7324, 0.1171]], "relaxed_in": "r²SCAN+U (U = 2.7 eV on Mo)", "starting_structure": "a calculated one from the Alexandria database"}, "values": {"conductivity_W_per_m_K": 8.4, "conductivity_by_axis_W_per_m_K": {"a": 11, "b": 6.5, "c": 8.1}, "principal_conductivities_W_per_m_K": [6.3, 8.0, 11], "isotopically_pure_conductivity_W_per_m_K": 8.5, "conductivity_in_100_nm_grains_W_per_m_K": 6.3, "conductivity_by_axis_within_one_100_nm_grain_W_per_m_K": {"a": 8.2, "b": 4.8, "c": 6.0}, "frequency_below_which_heat_is_carried_in_100_nm_grains_cm-1": {"50%": 127, "90%": 303}, "percent_of_heat_by_the_lowest_three_branches_in_100_nm_grains": 58, "lattice_thermal_diffusivity_mm2_per_s": 2.5, "isochoric_heat_capacity_MJ_per_m3_K": 3.37, "heat_carriers": {"median_free_path_nm": 20, "median_speed_km_per_s": 4.1, "median_lifetime_ps": 4.4, "percent_of_heat_capacity_that_carries_half_the_heat": 1.0}, "frequency_below_which_heat_is_carried_cm-1": {"50%": 99, "90%": 263}, "percent_of_heat_by_frequency_cm-1": {"0 to 50": 17, "50 to 100": 34, "100 to 150": 19, "150 to 200": 12, "200 to 250": 7, "250 to 300": 4, "300 to 350": 2, "350 to 400": 1, "over 400": 4}, "percent_of_heat_by_branch": {"1": 22, "2": 24, "3": 23, "4": 6, "5": 6, "6": 5, "7 to 27": 15}, "modes_that_carry_the_most_heat": [{"branch": 3, "at": "q = (1/15, 0, 0)", "equivalent_wavevectors": 2, "frequency_cm-1": 57, "speed_km_per_s": 8.3, "lifetime_ps": 25, "percent_of_heat": 2.8}, {"branch": 3, "at": "q = (0, 0, 1/7)", "equivalent_wavevectors": 2, "frequency_cm-1": 51, "speed_km_per_s": 8.2, "lifetime_ps": 26, "percent_of_heat": 2.5}, {"branch": 2, "at": "q = (0, 1/11, 0)", "equivalent_wavevectors": 2, "frequency_cm-1": 36, "speed_km_per_s": 4.5, "lifetime_ps": 59, "percent_of_heat": 2.2}, {"branch": 2, "at": "q = (1/15, 0, 0)", "equivalent_wavevectors": 2, "frequency_cm-1": 33, "speed_km_per_s": 4.8, "lifetime_ps": 57, "percent_of_heat": 2.1}, {"branch": 2, "at": "q = (0, 1/11, 1/7)", "equivalent_wavevectors": 2, "frequency_cm-1": 39, "speed_km_per_s": 4.4, "lifetime_ps": 46, "percent_of_heat": 1.5}, {"branch": 1, "at": "q = (1/15, 0, 1/7)", "equivalent_wavevectors": 2, "frequency_cm-1": 39, "speed_km_per_s": 4.5, "lifetime_ps": 46, "percent_of_heat": 1.4}, {"branch": 3, "at": "q = (1/15, 0, 1/7)", "equivalent_wavevectors": 2, "frequency_cm-1": 67, "speed_km_per_s": 8.0, "lifetime_ps": 14, "percent_of_heat": 1.4}, {"branch": 1, "at": "q = (1/15, 0, 0)", "equivalent_wavevectors": 2, "frequency_cm-1": 29, "speed_km_per_s": 4.3, "lifetime_ps": 42, "percent_of_heat": 1.2}], "heat_capacity_weighted_anharmonic_linewidth_percent_of_frequency": 3.1, "cubic_forces_at_classical_thermal_displacements_percent_of_harmonic": 18, "four_phonon_percent_of_heat_carrying_phonons_scattering": 4, "tunnelling_percent_of_conductivity": 8}, "ground_state": {"method": "r²SCAN+U", "program": "dft", "energy_above_hull_meV_per_atom": 74, "magnetic_order": "ferromagnetic", "kind_of_order_is_decided_in_this_method": false}, "notes_on_the_results": {"notes": ["The direction of the lowest principal value lies 6° from the normal to a and c.", "The conductivity would be 4% higher without four-phonon scattering, and unchanged in the relaxation-time approximation.", "Our own correction for the longest sound waves, which phono3py's mesh samples poorly, gives 11% of the conductivity.", "Tunnelling isn't calculated again for the mean values without four-phonon scattering, with one isotope of each element and in grains, but is held at 0.69 W/(m K).", "By the fitted force constants, the lowest optical mode at Γ is 136 cm⁻¹, moving the atoms mostly along a, with 58% of its kinetic energy on Mo, 28% on Zr and 14% on O; and the lowest mode of the waves that double the cell, at q = (0, 0, 1/2), is 85 cm⁻¹, moving the atoms mostly along a, with 78% of its kinetic energy on Zr and 22% on O (15% on O2).", "A separate calculation of its harmonic spectrum, by frozen waves, found no imaginary mode at its own wavevectors.", "The remaining notes are on the crystal's structure and ground state.", "The magnetic order is undecided, since the lowest states are too close to rank with confidence.", "The gap depends on the order: in r²SCAN+U and on the same k-points, another state, with opposed spins and no net moment, has a gap that is 0.15 eV wider.", "A U works against bonds between atoms of Mo or W, and favours moments in their place: in our tests with r²SCAN, it removed the pairs of MoO₂'s measured structure, and took the real La₂Mo₂O₇ from 9 to 67 meV per atom above the hull. Here such atoms have moments and lie near enough to bond, so those moments, the structure and any gap may be false, and the crystal may seem more stable than it is."]}, "run_times": {"this_property": ["Drawing of randomly displaced supercells: 1 s on 4 vCPUs (AMD EPYC).", "r²SCAN+U single point, 145 runs (spin-polarised): from 13 s (27 atoms, 20 k-points) to 59 s (45 atoms, 36 k-points) on 16 vCPUs, summing to 59 min.", "r²SCAN+U single point, 16 runs (27 atoms, 16 k-points, spin-polarised): 45 s to 1.9 min each on 4 vCPUs (AMD EPYC), summing to 20 min.", "r²SCAN+U single point (45 atoms, 10 k-points, spin-polarised): 57 s on 16 vCPUs (AMD EPYC).", "PBEsol+U single point, 4 runs (9 atoms, spin-polarised): from 9 s (48 k-points, light settings) to 15 s (108 k-points) on 4 vCPUs (AMD EPYC), summing to 43 s.", "PBEsol+U search for the lowest filling of the orbitals, 2 runs (9 atoms, 32 k-points, spin-polarised, light settings): 8 to 33 s each on 4 vCPUs (AMD EPYC).", "PBEsol+U relaxation, 2 runs (9 atoms, spin-polarised): 12 s (384 k-points, 2 steps) and 14 s (108 k-points, 8 steps) on 16 vCPUs (AMD EPYC).", "PBEsol+U single point with band energies, 3 runs (9 atoms, 384 k-points, spin-polarised): from 11 s (bands at 46 k-points) to 21 s (bands at 326 k-points) on 16 vCPUs (AMD EPYC), summing to 43 s.", "PBEsol+U DFPT permittivity and Born charges with their ground state (9 atoms, 256 k-points, 256-point k-mesh for the field's response in a reduced basis, 576-point k-mesh for the sum of the electric susceptibility, spin-polarised): 2.5 min on 16 vCPUs (AMD EPYC).", "phono3py and FourPhonon, phonon Boltzmann transport with three-phonon scattering and randomly sampled four-phonon processes, after a fit of force constants to given forces (9 atoms, 1,155 three-phonon q-points): 8.6 min on 16 vCPUs (AMD EPYC).", "Together these used 21 vCPU-hours."]}}